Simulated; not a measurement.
{"formula": "La2IrAgGa", "space_group": "P2_1/m", "property": "electric field gradients and quadrupole couplings", "method": {"name": "r²SCAN", "program": "dft", "known_error": "These runs use's own PAW data, which differ from the ground state's."}, "notes": ["The gradients are for atoms at rest. Vzz is the tensor's principal value of largest size. A coupling is the size of eQVzz/h, for the isotope's tabulated quadrupole moment Q (Stone, IAEA, INDC(NDS)-0833, 2021). A site's number counts its element's sites in the structure's order.", "Spin–orbit coupling is left out, which can move the gradients at and beside Ir. In our tests it moved some heavy elements' by next to nothing, and Bi's in Bi₂Se₃ by over half."], "caution": "Some of these results are doubtful; see the notes after them.", "structure": {"cell": {"a": 7.554, "b": 4.511, "c": 7.782, "beta": 110.62}, "sites": [["La", "2e", 0.1313, 0.25, 0.3479], ["La", "2e", 0.2777, 0.25, 0.9524], ["Ir", "2e", 0.8713, 0.25, 0.8987], ["Ag", "2e", 0.6561, 0.25, 0.3472], ["Ga", "2e", 0.5444, 0.25, 0.6721]], "relaxed_in": "r²SCAN", "starting_structure": "a calculated one from the Alexandria database"}, "values": {"sites": {"La1": {"Vzz_1e21_V_per_m2": 6.65, "asymmetry": 0.29, "isotope": "139La", "quadrupole_coupling_size_MHz": 33.1, "highest_NQR_line_MHz": 7.04}, "La2": {"Vzz_1e21_V_per_m2": 11.2, "asymmetry": 0.52, "isotope": "139La", "quadrupole_coupling_size_MHz": 55.7, "highest_NQR_line_MHz": 11.6}, "Ir": {"Vzz_1e21_V_per_m2": 29.4, "asymmetry": 0.81, "Vzz_axis": "at 82° to its shortest bond (to Ga)", "isotope": "191Ir", "quadrupole_coupling_size_MHz": 579, "highest_NQR_line_MHz": 320}, "Ag": {"Vzz_1e21_V_per_m2": 10.1, "asymmetry": 0.38}, "Ga": {"Vzz_1e21_V_per_m2": -9.35, "asymmetry": 0.48, "isotope": "69Ga", "quadrupole_coupling_size_MHz": 38.7, "highest_NQR_line_MHz": 20.0}}}, "ground_state": {"method": "r²SCAN", "program": "dft", "energy_above_hull_meV_per_atom": 75, "magnetic_order": "none"}, "notes_on_the_results": {"notes": ["By Löwdin's projections in the DFT code, Ir's d orbitals hold 8.06 electrons, and dxy + dx²−y² − (dxz + dyz)/2 − dz² is −0.06, with z along the axis of Vzz. These counts move charge from anions to cations, so they compare only between sites with like neighbours, and to about 0.03 electron. A positive imbalance makes Vzz more positive, but uneven p orbitals, which aren't counted, often outweigh it.", "The gradient at Ir is less sure than the known error says.", "At La1, La2, Ag and Ga, a coarser mesh of k-points may change the gradient by up to a quarter, or by 0.04 × 10²¹ V/m² where it is small.", "Where the asymmetry is near 1, Vzz's sign and axis say little."]}, "run_times": {"this_property": ["r²SCAN single point with electric field gradients (10 atoms, 1,584 k-points): 1.9 min on 16 vCPUs (Intel Xeon).", "r²SCAN single point with electric field gradients on a coarser k-mesh as a check (10 atoms, 792 k-points): 2.6 min on 4 vCPUs (Intel Xeon).", "r²SCAN single point (10 atoms, 378 k-points): 23 s on 16 vCPUs (AMD EPYC).", "Together these used 47 vCPU-minutes."]}}